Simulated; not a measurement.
{"formula": "BeSiSb2", "space_group": "I-42d", "property": "Mössbauer parameters", "of": {"nucleus": "121Sb"}, "method": {"name": "r²SCAN+rVV10", "program": "dft", "known_error": "In our tests its isomer shifts missed 16 measured ones by 0.5 mm/s on average, and its quadrupole couplings missed 83 measured ones of various elements, three of them Sb's, by 10% in the median."}, "notes": ["The parameters are for atoms at rest. Velocities are for the γ ray of 37.13 keV. The coupling is eQVzz, for the ground level's tabulated quadrupole moment Q of −543 mb (Stone, IAEA, INDC(NDS)-0833, 2021).", "The isomer shift is against InSb, from the density at the nucleus by a straight line that is fitted to the measured shifts of 16 sites. In our tests that line put InSb itself at +0.47 mm/s, and not at zero. How well it ranks similar crystals hasn't been tested.", "Spin–orbit coupling is left out, which can move the gradients at and beside Sb. In our tests it moved some heavy elements' by next to nothing, and Bi's in Bi₂Se₃ by over half.", "The remaining notes are on the crystal's structure and ground state.", "Without spin–orbit coupling, a narrow gap in r²SCAN+rVV10 of a compound of Sb, Te, Hg or Tl can be too wide as well as too narrow.", "With spin–orbit coupling a gap in r²SCAN+rVV10 is usually too narrow, so it needn't be nearer the real one than the gap without."], "values": {"sites": {"Sb": {"isomer_shift_mm_per_s": 0.9, "quadrupole_coupling_mm_per_s": 12.74, "Vzz_1e21_V_per_m2": -29.1, "asymmetry": 0.67, "Vzz_axis": "at 33° to its shortest bond (to Be)"}}}, "structure": {"cell": {"a": 5.795, "c": 11.588}, "sites": [["Be", "4a", 0, 0, 0], ["Si", "4b", 0, 0, 0.5], ["Sb", "8d", 0.2283, 0.25, 0.125]], "relaxed_in": "r²SCAN+rVV10", "starting_structure": "a calculated one from the Alexandria database"}, "ground_state": {"method": "r²SCAN+rVV10", "program": "dft", "energy_above_hull_meV_per_atom": 39, "magnetic_order": "none"}, "notes_on_the_results": {"notes": ["By Löwdin's projections, Sb's valence shell holds 1.38 s and 3.26 p electrons, of which the p orbital along the axis of Vzz holds 1.25 electrons, and the two across it 1.01 each on average. These counts move charge from anions to cations, so they compare only between sites with like neighbours, and to about 0.03 electron. In our tests such counts followed large changes of a gradient, but not always those of about 10%. In a few test crystals an s electron was worth about −19 mm/s of shift, and a p electron +1."]}, "run_times": {"this_property": ["r²SCAN+rVV10 single point with electric field gradients (8 atoms, 200 k-points): 10 s on 4 vCPUs (AMD EPYC).", "r²SCAN+rVV10 single point (8 atoms, 200 k-points): 14 s on 4 vCPUs (AMD EPYC).", "Together these used 96 vCPU-seconds."]}}